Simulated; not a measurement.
{"formula": "LaCu6Al5", "space_group": "Fddd", "property": "optical response and colour of a metal", "method": {"name": "r²SCAN", "program": "dft", "known_error": "In our tests on 21 metals, its reflectance near 633 nm missed the measured one by 4 percentage points in the median, but by 19 to 28 in copper, TiN and AuAl₂, and in an earlier test by 38 in VN."}, "notes": ["The spectrum is that of independent particles, without local fields or spin–orbit coupling. The free electrons' damping isn't calculated, but taken as 0.1 eV. The transitions between bands are smeared by 0.1 eV, and their lifetimes, which would smooth peaks and dips, are left out.", "A reflectance is a flat surface's at normal incidence, and the colour is that of its mirror reflection in daylight. They and ε are means over polarisations. The film is free-standing and has that mean ε, and the sunlight is AM1.5G. The sphere is far smaller than the wavelength, and a value for a range is a mean over photon energy.", "r²SCAN puts the filled d bands of Cu too high, so any transitions from them begin too low, in a true metal by some tenths of an eV. r²SCAN misplaces the f levels of La, so the transitions from or to them are unreliable.", "The lowest plasmon is taken as the first energy at which ε₁ rises through zero with an ε₂ under 2, or under 5 if that zero is sharp. The strongest peak of energy loss can lie far higher. Over 8 eV ε₁ often grazes zero, so the plasmon can be many eV wide, and another zero could have counted. Its energy hasn't been tested against measurement."], "structure": {"origin_choice": 2, "cell": {"a": 6.608, "b": 14.378, "c": 14.941}, "sites": [["La", "8a", 0.125, 0.125, 0.125], ["Cu", "16d", 0.5, 0.5, 0.5], ["Cu", "32h", 0.0635, 0.0392, 0.3372], ["Al", "8b", 0.125, 0.125, 0.625], ["Al", "32h", 0.0702, 0.3322, 0.0391]], "relaxed_in": "r²SCAN", "starting_structure": "a guess, made by putting other elements into another crystal's structure, and relaxing or resizing it with learned potentials"}, "values": {"unscreened_plasma_energy_of_free_electrons_eV": 3.58, "least_unscreened_plasma_energy_over_polarisations_eV": 3.23, "polarisation_of_plasmon_and_onset": "along b", "lowest_plasmon_eV": 14.82, "interband_onset_eV": null, "reflectance_percent": {"450 nm": 61, "550 nm": 61, "633 nm": 61, "650 nm": 61}, "permittivity_at_633_nm": {"ε1": -3.1, "ε2": 29}, "interband_ε2": {"0.5 eV": 57, "0.75 eV": 47, "1 eV": 45, "1.25 eV": 40, "1.5 eV": 34, "2 eV": 28, "3 eV": 15, "5 eV": 8.0}, "plasmonic_quality_−ε1/ε2_at_633_nm": 0.11, "colour_CIELAB": {"L*": 82, "a*": 0, "b*": 0, "C*": 0}, "sunlight_absorbed_by_an_opaque_piece_percent": 38, "daylight_through_a_10_nm_film_percent": 16, "width_of_hyperbolic_range_eV": 0.0, "absorption_of_a_small_sphere_in_water_um2_per_um3": {"400 to 700 nm": 12, "700 to 1350 nm": 3.8}, "mean_interband_ε2_from_800_to_2500_nm": 43}, "ground_state": {"method": "r²SCAN", "program": "dft", "energy_above_hull_meV_per_atom": 0, "magnetic_order": "none"}, "notes_on_the_results": {"notes": ["The free electrons' plasma energy is 3.58 eV (3.2 along a, 4.0 along b and 3.5 along c). The plasmon is given for light polarised along b, where the crystal conducts best. That polarisation's ε₁ first rises through zero at 1.16 eV, but with an ε₂ of 36 that is too damped to count as a plasmon. The lowest zero that is sharp, or has little loss, is the plasmon at 14.82 eV.", "For light polarised along b, the ε₂ of the transitions between bands is already over 1 at 0.3 eV, the lowest energy that is looked at, so no onset is given. A clear window, in which it stays under 1 just above the plasmon, is looked for only where the plasmon lies under 5 eV.", "At 633 nm, depending on the polarisation, it reflects 64% along a, 62% along b and 58% along c, a contrast of 6 points.", "The absorption of a small sphere of it in water has no strong, clear peak between 0.5 and 5 eV, but rises to 67 μm² per μm³ by 5 eV. The sphere's plasmon needs ε₁ near −3.5 and a small ε₂.", "From 0.48 eV to 1.16 eV, ε₁ is negative for one polarisation and positive for another, and that is the widest of several such stretches. But to count as hyperbolic it has to be larger in size than ε₂ in both, and no such range is 0.05 eV wide. Within that stretch it comes nearest at 0.56 eV, where ε is 13 + 46i along a, −17 + 63i along b and −16 + 72i along c."]}, "run_times": {"this_property": ["r²SCAN single point with independent-particle optics (24 atoms, 180 k-points, 90-point k-mesh for the optics, 274 bands, k·p interpolation between the k-points): 2.5 min on 16 vCPUs (Intel Xeon)."]}}